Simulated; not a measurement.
{"property": "capture of carriers at a defect's level", "host": "monoclinic HfO₂", "formula": "HfO2", "space_group": "P2_1/c", "defect": "Ba on a site of Hf next to Ca on a site of Hf", "symbol": "Ba_Hf–Ca_Hf", "level": "(-1/-2)", "method": "Every value is calculated by DFT, and not measured, in our plane-wave PAW DFT code. Each is under its method's name: the screened hybrid HSE06; DD-r²SCAN, which is r²SCAN with a share of 1/ε∞ = 0.22 of unscreened exact exchange; the middle-range hybrid HISS; or plain r²SCAN, whose gap is too narrow. The cell has 144 sites, on r²SCAN's lattice, with one mean-value k-point and smooth cutoffs centred on 510 eV (HSE06 and HISS) and 540 eV (DD-r²SCAN and r²SCAN). Each charge's start came from a search of many sites, shapes and spins in r²SCAN and HSE06, on an earlier build. HSE06 relaxed those starts. To find two states that a downhill path joins, one charge's structure is then given the other charge and relaxed. Each method relaxed both states at those spins, and followed each along the line through the minima, with closed shells kept unpolarised. Lower electronic states were searched for at both minima's structures, and not at the other points. The points take a looser SCF tolerance than the default, which moved a test's energy by under 0.2 meV. Where the carrier leaves its orbital on the defect, the difference of the two curves is extended as a straight line. Levels have Kumagai and Oba's correction (Phys. Rev. B 89, 195205), and count from that method's own band edges. The ions beyond the cell are added, as a second vibration that a point charge displaces, to the relaxation energies, Huang–Rhys factors, light, barriers and cross-sections. Cross-sections follow Alkauskas, Yan and Van de Walle (Phys. Rev. B 90, 075202), on each method's anharmonic curves. All take HSE06's electron–phonon coupling with the bands within 26 meV of the edge, uncorrected for the cell's charge, and a point charge's Sommerfeld factor at HSE06's harmonic mean mass. That analysis is by our own code. There is no spin–orbit coupling, dispersion term, vibrational entropy or narrowing of the gap by vibrations.", "lab_check": {"result": "This kind missed most of the marks that were set before it was compared with measurements. Only its levels passed. The figures are HSE06's, mostly for Si, Ge and GaN, and no gate oxide or silicon nitride was checked.", "levels": "Passed in HSE06 and DD-r²SCAN, and missed in the other two. 55 of 57 were found, and missed by 0.13 eV on average (10% of the gap), and by up to 0.67. DD-r²SCAN's missed by 0.13, HISS's by 0.18 and r²SCAN's by 0.28. Differences within a host missed by 0.14 eV, which is 90% of their mean size, though those over 0.2 eV had the right sign in 93% of pairs. The only three in oxides (Ga₂O₃ and ZnO) were all about 0.4 eV too shallow (34 to 71% of their depth). HSE06's gaps of GaN and AlN are 8% too narrow, and the other hybrids' 5 to 16% too wide. Oxides' gaps may be further off.", "relaxation_energies": "Missed. 20 were too large by 0.17 eV on average (53% of the measured mean), as an offset and not a factor, and the other hybrids' were larger still. In GaN about 0.07 eV of that comes from how the measured ones are defined. Changes within a host were good to 28%, and those over 0.1 eV had the right sign in 96% of pairs. Ten phonon energies were 37% too low, largely as they leave out the ions beyond the cell.", "light": "Missed. All 16 energies were too low, by 0.45 eV on average (17%; DD-r²SCAN's missed by 12% and HISS's by 11%) and by up to 1.3 in ZnO, though changes over 0.2 eV within a host all had the right sign. Ten widths in GaN were within 11% on average, but their order was unreliable.", "cross_sections": "Missed badly. 30 of 44 got a value. The 16 that release under three times their relaxation energy were off by a median factor of 10, and by up to 10⁵. The other 14 were off by a median factor of about 6,000, and by up to 10¹⁰ or more, nearly all too low, as were all 7 at attractive centres.", "barriers": "Missed. The cross-sections' own had a value for only 11, which missed by 0.02 eV on average, or as much as their size. Of the 16 classical barriers on the curves, 8 were under 0.1 eV, and the rest were 0.12 to 2.3 eV. So a high barrier or a small cross-section here doesn't show that the real capture is slow."}, "known_error": "A random sample, of 69 levels of 25 defects, was repeated in HSE06 in a cell about twice as large, at one k-point. In gaps over 2 eV the levels moved by 0.3% of the gap on average, the relaxation energies by 1.5% of their mean and the barriers by 5% of theirs. In narrower gaps those were 1.3%, 7% and 27%, the last mostly in a few cases. Cross-sections typically moved under twofold, but at worst by over 10⁵ (in Ge). By the later, fuller set of those repeats, about one in nine distances between the minima, and one in seven Huang–Rhys factors, moved by 10% or more. Searching 26 crossings in all coordinates changed their barriers by about 20% of their mean, and lowered 5 by over 0.1 eV. In a small cell, VASP's HSE06 repeated 172 sums of the two relaxation energies to 0.3% of their mean in the wider gaps, and to 0.5% in the narrower. In one more it ended in another electronic state, and was 55% higher. A barrier that rests on an extended curve is rough. Searching 61 defects again, with three times the random moves, found a lower state at 7 of their 183 stable charges (4%).", "definitions": "Q is the mass-weighted distance along the straight line from the higher charge's minimum (x = 0) to the lower's (x = 1). A charge's relaxation energy is its energy at the other's structure above its own minimum. Its phonon energy is from the cell's curvature along Q about that minimum, and its Huang–Rhys factor counts the phonons in its relaxation. A barrier on the curves is the least classical energy at which the two states meet, with the carrier at its band's edge. Tunnelling or a crossing off the line can make a real activation energy far lower, and a repulsive centre's field adds to it. Marcus's is (released − λ)²/4λ, for the mean relaxation energy λ, where the two are within twofold. A capture is inverted if it releases more than the final charge's relaxation energy. Light's energies are vertical ones, between the level and that band's edge. They're given where they lie in the gap and both charges keep the carrier on the defect, and don't show that it glows. A width is at half height, for a Gaussian. It takes one vibration along the line for all those in the cell, and so is narrower than they would give wherever soft and stiff ones both take part. A cross-section is for direct capture by many phonons alone, into one final structure, and is the coefficient over √(3kT/m), with the density-of-states mass. It leaves out capture through excited or hydrogen-like states, other vibrations, Auger capture and light, so a real one can be far larger. The carrier is taken to be in its band, though many oxides trap holes by themselves. A host's atom between the sites, with an empty site beside it, has sometimes just swung aside by about 1 Å, with its bonds whole. A small v is a vacancy.", "notes_with_values_in_HSE06_unless_they_name_another_method": ["In this host HSE06 traps a hole with no defect, about 0.11 eV from its band's edge. So a defect binds one only by as much as its level is deeper than that.", "Some of these results are doubtful; see the notes after them."], "band_gap_eV": {"HSE06": 5.72, "DD-r²SCAN": 6.58, "HISS": 6.58, "r²SCAN": 4.59}, "level_above_valence_band_eV": {"HSE06": 1.64, "DD-r²SCAN": 2.13, "HISS": 2.21, "r²SCAN": 0.94}, "distance_between_the_minima_u½Å": {"HSE06": 3.11, "DD-r²SCAN": 2.99, "HISS": 2.91, "r²SCAN": 3.06}, "longest_move_of_an_atom_Å": {"HSE06": 0.28, "DD-r²SCAN": 0.25, "HISS": 0.22, "r²SCAN": 0.28}, "part_of_each_relaxation_energy_from_ions_beyond_the_cell_eV": 0.28, "states": [{"charge": -1, "net_spin_μB": 1, "structure_in_HSE06": "One O lies between the sites, with 1 O at 1.44 Å, 2 Hf at 2.36 to 2.50 Å, 1 Ca at 2.41 Å and 1 Ba at 2.61 Å. One Ba lies 0.42 Å from a 7-fold site of Hf, with 8 O at 2.34 to 2.97 Å. One Ca lies on a 7-fold site of Hf, with 7 O at 2.15 to 2.41 Å. A 3-fold site of O is empty, 1.56 Å from the O, 1.63 Å from the Ba and 2.33 Å from the Ca.", "relaxation_is_a_rough_one_from_an_extended_curve_in": "r²SCAN", "relaxation_energy_eV": {"HSE06": 1.2, "DD-r²SCAN": 1.29, "HISS": 1.36, "r²SCAN": 0.88}, "phonon_energy_meV": {"HSE06": 30, "DD-r²SCAN": 32, "HISS": 33, "r²SCAN": 28}, "Huang_Rhys_factor": {"HSE06": 33.0, "DD-r²SCAN": 35.0, "HISS": 36.0, "r²SCAN": 25.0}}, {"charge": -2, "net_spin_μB": 0, "structure_in_HSE06": "One O lies between the sites, with 1 O at 1.44 Å, 2 Hf at 2.38 to 2.43 Å, 1 Ca at 2.45 Å and 1 Ba at 2.64 Å. One Ba lies 0.45 Å from a 7-fold site of Hf, with 8 O at 2.35 to 2.96 Å. One Ca lies on a 7-fold site of Hf, with 7 O at 2.16 to 2.45 Å. A 3-fold site of O is empty, 1.60 Å from the O, 1.62 Å from the Ba and 2.33 Å from the Ca.", "relaxation_energy_eV": {"HSE06": 1.51, "DD-r²SCAN": 1.49, "HISS": 1.49, "r²SCAN": 1.37}, "phonon_energy_meV": {"HSE06": 32, "DD-r²SCAN": 33, "HISS": 35, "r²SCAN": 30}, "Huang_Rhys_factor": {"HSE06": 42.0, "DD-r²SCAN": 40.0, "HISS": 38.0, "r²SCAN": 39.0}}], "electron_capture": {"reaction": "Ba_Hf–Ca_Hf(-1) + e⁻ → Ba_Hf–Ca_Hf(-2)", "centre": "repulsive", "energy_released_eV": {"HSE06": 4.08, "DD-r²SCAN": 4.45, "HISS": 4.37, "r²SCAN": 3.65}, "Marcus's_barrier_eV": {"HSE06": 1.38, "DD-r²SCAN": 1.69, "HISS": 1.52, "r²SCAN": 1.42}, "emitted_light_eV": {"HSE06": 2.57, "DD-r²SCAN": 2.96, "HISS": 2.88, "r²SCAN": 2.28}, "its_width_at_0_K_eV": {"HSE06": 0.62, "DD-r²SCAN": 0.61, "HISS": 0.61, "r²SCAN": 0.59}, "absorbed_light_that_frees_the_carrier_eV": {"HSE06": 5.28, "DD-r²SCAN": 5.73, "HISS": 5.73}, "doubts_on_the_cross_section": "The coupling along the line is very weak, as it is where symmetry forbids it, so other vibrations, or a band just past the edge, may carry the capture.", "direct_multiphonon_cross_section_at_300_K_cm²": {"HSE06": "under 1e-24", "DD-r²SCAN": "under 1e-24", "HISS": "under 1e-24", "r²SCAN": "under 1e-24"}, "in_HSE06": {"coupling_eV_per_u½Å": 0.0012, "coupling_taken_at": "Ba_Hf–Ca_Hf(-2)", "Sommerfeld_factor_at_300_K": 0.009}}, "hole_capture": {"reaction": "Ba_Hf–Ca_Hf(-2) + h⁺ → Ba_Hf–Ca_Hf(-1)", "centre": "attractive", "energy_released_eV": {"HSE06": 1.64, "DD-r²SCAN": 2.13, "HISS": 2.21, "r²SCAN": 0.94}, "barrier_rests_on_an_extended_curve_in": "HSE06, DD-r²SCAN and r²SCAN", "barrier_on_the_curves_eV": {"HSE06": 0.06, "r²SCAN": 0.0}, "Marcus's_barrier_eV": {"HSE06": 0.02, "DD-r²SCAN": 0.1, "HISS": 0.11, "r²SCAN": 0.01}, "emitted_light_eV": {"HSE06": 0.44, "DD-r²SCAN": 0.85, "HISS": 0.85}, "its_width_at_0_K_eV": {"DD-r²SCAN": 0.51, "HISS": 0.55}, "absorbed_light_that_frees_the_carrier_eV": {"HSE06": 3.15, "DD-r²SCAN": 3.62, "HISS": 3.7, "r²SCAN": 2.3}, "doubts_on_the_cross_section": "An attractive centre often captures much faster through its hydrogen-like states. A value over 1.4e-14 cm² passes what s-wave scattering allows at 300 K, so it only shows that the capture is very fast.", "direct_multiphonon_cross_section_at_300_K_cm²": {"HSE06": 4.6e-15, "DD-r²SCAN": 2.3e-16, "HISS": 2.5e-16, "r²SCAN": 2.1e-14}, "its_range_among_the_hybrids_in_decades": 1.3, "in_HSE06": {"coupling_eV_per_u½Å": 0.0041, "coupling_taken_at": "Ba_Hf–Ca_Hf(-1)", "Sommerfeld_factor_at_300_K": 30.0, "coefficient_at_300_K_cm³_per_s": 3e-08, "cross_section_cm²": {"150 K": 6.5e-15, "450 K": 4e-15}, "its_activation_energy_near_300_K_eV": -0.01}}, "agreement_between_methods": {"the_level_lies": {"in the gap's lower half": "HSE06, DD-r²SCAN, HISS and r²SCAN"}, "the_lower_barrier_on_the_curves_is": {"the hole's": "HSE06, DD-r²SCAN, HISS and r²SCAN"}, "the_electron's_capture_is": {"inverted": "HSE06, DD-r²SCAN, HISS and r²SCAN"}, "the_hole's_capture_is": {"inverted": "HSE06, DD-r²SCAN, HISS and r²SCAN"}, "range_of_λ_among_the_hybrids_as_percent_of_its_mean": 5}, "atoms_in_HSE06": {"orbital_that_takes_the_carrier": "By Löwdin's projections at x = 0.5 and one k-point, which can make like atoms differ, it has 63% on O5 (mostly p) and 19% on O12 (mostly p), and 3% on the half of the atoms that is furthest from the defect.", "bonds_and_near_distances_that_change_most_Å_from_-1_to_-2": ["O5–O12 2.24 → 2.64", "O5–Ba1 2.621 → 2.461", "O14–Hf3 2.128 → 2.280", "Hf3–O5 2.034 → 1.891", "O5–Ca1 2.281 → 2.162", "O11–Ba1 2.689 → 2.781", "Hf3–O13 2.115 → 2.185"], "columns": "atom | place at x = 0, in Å from the defect's middle | move to x = 1, in Å | moments at x = 0 and 1, in μB | Bader charges likewise", "nearest_atoms": ["O1 | -0.08 -1.25 0.34 | -0.03 -0.04 0.02 | 0.00 0.00 | -0.74 -0.73", "Ba1 | -1.18 0.73 -0.96 | 0.02 -0.01 -0.04 | 0.04 0.00 | 1.57 1.55", "Ca1 | 1.06 0.63 1.33 | -0.05 0.04 0.00 | 0.01 0.00 | 1.57 1.57", "O2 | -0.23 -1.15 1.77 | 0.00 0.02 0.02 | 0.00 0.00 | -0.78 -0.78", "O3 | 1.70 2.12 2.74 | -0.01 0.01 0.02 | 0.00 0.00 | -1.40 -1.40", "Hf1 | 1.47 -1.78 -1.36 | -0.01 0.00 0.00 | 0.00 0.00 | 2.74 2.74", "O4 | 2.12 -0.58 2.92 | 0.00 0.01 0.00 | 0.00 0.00 | -1.41 -1.41", "O5 | -1.06 1.45 1.55 | 0.09 0.09 -0.25 | 0.66 0.00 | -0.93 -1.35", "O6 | 2.06 2.16 -0.06 | 0.01 0.01 0.00 | 0.00 0.00 | -1.42 -1.42", "O7 | 2.55 -0.65 0.09 | -0.02 0.01 0.00 | 0.00 0.00 | -1.42 -1.42", "O8 | 0.48 -0.74 -2.94 | 0.01 -0.02 -0.03 | 0.00 0.00 | -1.40 -1.40", "O9 | -0.32 2.78 -1.68 | 0.00 0.01 -0.02 | 0.00 0.00 | -1.35 -1.35", "O10 | -2.35 -0.67 -2.52 | -0.03 -0.02 -0.03 | 0.01 0.00 | -1.39 -1.39", "Hf2 | -2.04 -2.15 1.58 | 0.01 0.02 0.00 | 0.00 0.00 | 2.75 2.75", "O11 | -3.17 2.16 0.13 | -0.10 -0.01 -0.03 | 0.02 0.00 | -1.39 -1.39", "O12 | -1.22 2.49 3.53 | -0.10 0.12 0.17 | 0.25 0.00 | -1.22 -1.36", "Hf3 | -2.08 3.20 1.67 | 0.09 -0.11 -0.01 | 0.00 0.00 | 2.74 2.70", "O13 | -2.60 4.65 0.22 | 0.02 -0.03 0.00 | 0.00 0.00 | -1.41 -1.42", "O14 | -3.08 4.67 2.85 | -0.02 0.03 0.00 | 0.00 0.00 | -1.41 -1.41"]}, "curves_in_HSE06": {"columns": "x | Q in u½Å | the cell's energy in eV above its own minimum, of Ba_Hf–Ca_Hf(-1) | of Ba_Hf–Ca_Hf(-2). Brackets mark a point that the curve leaves out, as one charge's electrons are changing their state there or before it, and a dash one that wasn't obtained.", "points": ["-1.42 | -4.40 | 2.621 | (7.467)", "-1.07 | -3.33 | 1.422 | 5.554", "-0.72 | -2.25 | 0.618 | 3.796", "-0.37 | -1.15 | 0.153 | 2.346", "0.00 | 0.00 | 0.000 | 1.225", "0.25 | 0.78 | 0.065 | 0.680", "0.50 | 1.55 | 0.252 | 0.298", "0.75 | 2.33 | 0.544 | 0.074", "1.00 | 3.11 | 0.911 | 0.000", "1.34 | 4.18 | (1.326) | 0.134", "1.73 | 5.38 | – | 0.589", "2.14 | 6.65 | – | 1.384", "2.59 | 8.04 | – | 2.577"]}, "host_crystal": {"primitive_cell_Å": ["5.1136 0.0000 -0.0068", "0.0000 5.1816 0.0000", "-0.8647 0.0000 5.2237"], "supercell_matrix": [[-1, 2, -1], [1, 2, 1], [2, -1, -1]], "nearest_image_Å": 12.4, "means_over_directions_in_r²SCAN": {"optical_permittivity": 4.55, "static_permittivity": 17.6, "mean_longitudinal_optical_phonon_meV": 83}, "masses_of_one_band_and_valley_in_HSE06": {"electron": {"density_of_states": 1.6, "harmonic_mean": 1.3}, "hole": {"density_of_states": 3.1, "harmonic_mean": 2.7}}}, "notes_on_the_results": {"notes_with_values_in_HSE06_unless_they_name_another_method": ["Ba_Hf–Ca_Hf(-1) is never the lowest charge (a negative U), by at least 0.34 eV: 0 and -2 are equal at 1.58 eV from the valence band's edge.", "This Ba_Hf–Ca_Hf(-2) lies 0.40 eV above the lowest that was found at that charge, and so is metastable. The level between the two charges' lowest states is at 1.24 eV from the valence band's edge."]}, "run_times": ["HSE06 relaxation and search for lower electronic states in our DFT code, 4 runs (144 atoms): 32 to 48 s each on one H100.", "HSE06 in our DFT code: both charges' relaxations, the points of both curves, and the searches for lower electronic states (144 atoms): 241 s on one H100.", "HSE06 relaxation of the perfect supercell, and band edges in the primitive cell, in our DFT code (144 atoms): 19 s on one H200.", "HSE06 electron–phonon couplings with the band edges in our DFT code (144 atoms): 169 s on one H100.", "DD-r²SCAN in our DFT code: both charges' relaxations, the points of both curves, and the searches for lower electronic states (144 atoms): 292 s on one H100.", "DD-r²SCAN relaxation of the perfect supercell, and band edges in the primitive cell, in our DFT code (144 atoms): 17 s on one H200.", "HISS in our DFT code: both charges' relaxations, the points of both curves, and the searches for lower electronic states (144 atoms): 324 s on one H100.", "HISS relaxation of the perfect supercell, and band edges in the primitive cell, in our DFT code (144 atoms): 49 s on one H200.", "r²SCAN in our DFT code: both charges' relaxations, the points of both curves, and the searches for lower electronic states (144 atoms): 1,328 s on 32 vCPUs (AMD EPYC 9755).", "r²SCAN relaxation of the perfect supercell, and band edges in the primitive cell, in our DFT code (144 atoms): 20 s on 32 vCPUs (AMD EPYC)."]}